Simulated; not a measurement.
{"formula": "K3Tl2US6", "space_group": "P-1", "property": "refractive index and optical absorption", "method": {"name": "r²SCAN+rVV10 by independent particles, moved to HSE06's gap, without excitons, local fields, phonons or spin–orbit coupling", "program": "dft", "known_error": "We have no test on magnets, and in our tests on 54 other crystals with direct gaps over 1.2 eV, it missed the refractive index measured below the gap by 3% on average."}, "notes": ["In a magnet one shift for all transitions is crude, and those within an ion's own shell, which colour many such crystals, are missing. With Tl and uranium, spin–orbit coupling could lower the edge by anything from almost nothing to about 1.2 eV, and no value from this spectrum is corrected for that. If p, d or f levels of Tl and uranium form a band edge, spin–orbit coupling mixes them, which can brighten a weak or forbidden transition, though not one that parity forbids, and can shrink the spread between polarisations. r²SCAN+rVV10 misplaces the f levels of uranium, so the transitions from or to them are unreliable.", "Spin–orbit coupling, which is left out, splits a partly filled f shell, and may change the gap and this spectrum markedly.", "The onsets share the error of HSE06's gap. We have no test on such magnets, and in our tests on four magnetic dioxides of actinides HSE06 missed the measured gap by 0.3 eV on average.", "The remaining notes are on the crystal's structure and ground state.", "A partly filled 5f shell has several states in r²SCAN, and a calculation can end in one that is up to 0.1 eV per atom above the lowest, with another gap and another ranking of the magnetic orders. An order of the 5f electrons can distort a crystal far more here than it really does: in our tests it strained a cubic one by 3.5%.", "The ground state's moments on uranium are the spins alone, without the orbital moments that spin–orbit coupling brings. The real moments on uranium, and their order, may be quite different, or they may vanish.", "r²SCAN puts the filled 5f levels of uranium too high and the empty ones too low, so the real gap may be much wider than r²SCAN's.", "r²SCAN+rVV10 can choose the wrong magnetic order, or give one to a crystal that really has none."], "caution": "The crystal's structure or ground state is in some doubt; see the notes after the results.", "values": {"refractive_index_at_long_wavelengths": 3.07, "electronic_permittivity": 9.43, "refractive_index_at_589_nm": 2.42, "refractive_index_at_589_nm_by_polarisation": {"at 9° from c": 2.31, "at 10° from a": 2.43, "at 19° from b": 2.57}, "birefringence_at_long_wavelengths": 1.045, "birefringence_at_589_nm": 0.256, "abbe_number": null, "onset_of_direct_absorption_at_1_per_μm_eV": 0.76, "onset_above_band_gap_eV": 0.05, "onset_of_direct_absorption_at_10_per_μm_eV": 0.97, "direct_absorption_at_589_nm_per_μm": 14, "efficiency_of_an_ideal_solar_cell_0.5_μm_thick_by_direct_absorption_percent": 22.4}, "structure": {"cell": {"a": 7.243, "b": 7.46, "c": 12.74, "alpha": 73.49, "beta": 89.88, "gamma": 81.18}, "sites": [["K", "1a", 0, 0, 0], ["K", "1f", 0.5, 0, 0.5], ["K", "2i", 0.0119, 0.9926, 0.6546], ["K", "2i", 0.4706, 0.9873, 0.8355], ["Tl", "2i", 0.2438, 0.4969, 0.9219], ["Tl", "2i", 0.2519, 0.4928, 0.5858], ["U", "2i", 0.255, 0.5106, 0.2583], ["S", "2i", 0.0773, 0.2853, 0.7739], ["S", "2i", 0.1341, 0.3014, 0.4432], ["S", "2i", 0.1572, 0.2896, 0.1588], ["S", "2i", 0.3601, 0.7192, 0.0804], ["S", "2i", 0.3719, 0.7166, 0.3729], ["S", "2i", 0.411, 0.6964, 0.7036]], "relaxed_in": "r²SCAN+rVV10", "starting_structure": "a calculated one from the Alexandria database"}, "ground_state": {"method": "r²SCAN+rVV10", "program": "dft", "energy_above_hull_meV_per_atom": 50, "magnetic_order": "antiferromagnetic", "kind_of_order_is_decided_in_this_method": false}, "notes_on_the_results": {"notes": ["Every transition is moved up by 0.38 eV, which makes the least direct gap 0.76 eV, as in HSE06. The band gap in HSE06 is 0.71 eV, and without phonons nothing is absorbed between the two.", "The transition across r²SCAN+rVV10's least direct gap is forbidden or nearly so: its Kane energy 2|p|²/m is under 0.01 eV. No transition at that point up to 3.0 eV higher has a mean Kane energy of 1 eV.", "Some polarisation reaches 1 per μm at 0.76 eV, and at 1.71 eV all of them do, a spread of 0.95 eV. The first polarisation lies at 32° from c and the last perpendicular to the ac plane, 87° apart.", "Up to 8 eV, the mean ε₂, smoothed by 0.1 eV, has peaks of 9.7 at 1.3 eV, 4.8 at 2.8 eV, 7.5 at 5.1 eV and 6.0 at 6.6 eV.", "Light of 589 nm lies above the direct gap, so the index there is the real part of a complex one, which we haven't tested and which can change fast with the wavelength. The mean index doesn't rise from 656 nm to 486, where it is 2.51 and 2.50, so it has no Abbe number.", "Sunlight (AM1.5G) offers 60.0 mA/cm² above the band gap of 0.71 eV, of which a film 500 nm thick on a mirror, with no reflection at its front, absorbs 56.0 by direct transitions. With only the radiative loss of a perfect absorber with that gap, a film's efficiency would be 22.4%.", "The remaining notes are on the crystal's structure and ground state.", "The crystal's relaxation began in space group C2/m with 12 atoms in the primitive cell, and didn't keep that symmetry.", "Against the structure on which the magnetic orders were first compared, the lowest one's relaxation shifts atoms by up to 0.26 Å.", "The ground state's band edges weren't searched for again with spin–orbit coupling, so its gap with that may be too wide."]}, "run_times": {"this_property": ["HSE06 single point with band energies, 2 runs (48 atoms, 4 k-points, bands at 11 k-points, spin-polarised): 56 to 90 min each on 32 vCPUs (Intel Xeon).", "PBEsol+U single point, with its SCF unconverged, 2 runs (48 atoms, 2 k-points, spin-polarised): 6.0 to 8.1 min each on 4 vCPUs (Intel Xeon).", "PBEsol+U single point (48 atoms, 2 k-points, spin-polarised): 5.2 min on 16 vCPUs (Intel Xeon).", "PBEsol+U single point (48 atoms, 2 k-points, spin-polarised): 32 s on 4 vCPUs (Intel Xeon).", "PBEsol+U search for the lowest filling of the orbitals (48 atoms, 2 k-points, spin-polarised, light settings): 8.5 min on 4 vCPUs (Intel Xeon).", "r²SCAN+rVV10 single point with independent-particle optics (48 atoms, 96 k-points, 279 empty bands, k·p interpolation between the k-points, spin-polarised): 5.5 h on 32 vCPUs (Intel Xeon).", "r²SCAN+rVV10 single point with independent-particle optics (48 atoms, 96 k-points, 1 k-point for the optics, 108 empty bands, spin-polarised): 46 min on 16 vCPUs (Intel Xeon).", "Together these used 271 vCPU-hours."]}}